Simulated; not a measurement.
{"formula": "K2C2", "space_group": "I4_1/acd", "property": "orbital make-up of the electronic states", "method": {"name": "r²SCAN, with Löwdin's projections of the states", "program": "our DFT code", "known_error": "In our tests on 61 crystals, our DFT code and VASP agreed within 0.05 eV on a centre and 1 point on a share nine times in ten, but another choice of orbitals often changes a share by 10 to 60% of itself, and typically moves a centre by 0.1 eV, or by 0.3 for an early metal's d and 0.7 for a metal's p."}, "notes": ["Our DFT code projects the states on free atoms' orbitals, made orthogonal by Löwdin's method, and our own script averages over energy, so counts and shares are approximate.", "A shell's centre is the mean energy of the middle 80% of its filled states, over all its element's atoms, and its marks are the means around their 10% and 90% points. Its count includes its share of the bonds, so a formally empty shell has one too.", "Energies are from the valence-band top, and states are counted down to −17 eV. A shell may have gaps between its marks, so its centre is a mean and needn't be a level. Weight in a distant band can pull a mark far out, and the centre too.", "The shares of the highest filled and the lowest empty state are means over any states that are degenerate with them. Those within 0.3 eV can differ, since a flatter band nearby can outweigh that state.", "The remaining notes are on the crystal's structure and ground state.", "The gap in r²SCAN is typically 20 to 30% too narrow, by our tests."], "caution": "Some of these results are doubtful; see the notes after them.", "values": {"filled_shells": {"K 3p": {"electrons_per_atom": 6.0, "centre_eV": -12.89, "lower_mark_eV": -13.1, "upper_mark_eV": -12.6}, "C 2p": {"electrons_per_atom": 3.3, "centre_eV": -1.13, "lower_mark_eV": -6.4, "upper_mark_eV": -0.1}}, "shares_within_0.3_eV_of_the_valence_band_top_percent": {"C 2p": 69, "the rest": 31}, "shares_within_0.3_eV_of_the_conduction_band_bottom_percent": {"C 2p": 34, "the rest": 66}, "shares_of_the_highest_filled_state_percent": {"C 2p": 71, "the rest": 29}, "shares_of_the_lowest_empty_state_percent": {"C 2p": 34, "the rest": 66}}, "structure": {"origin_choice": 2, "cell": {"a": 7.609, "c": 14.548}, "sites": [["K", "16e", 0.1914, 0, 0.25], ["C", "16f", 0.0584, 0.3084, 0.125]], "relaxed_in": "r²SCAN", "starting_structure": "a calculated one from the Materials Project"}, "ground_state": {"method": "r²SCAN", "program": "our DFT code", "energy_above_hull_meV_per_atom": 164, "magnetic_order": "none"}, "notes_on_the_results": {"notes": ["The highest energy at which K 3p holds most of the states is −12.67 eV, and the next band begins 0.40 eV above that.", "The rest of the states lies in shells that aren't named, such as most elements' outer s, or in no orbital, as between the atoms. At the conduction-band bottom it is so large that the named shells are a poor description. Most metals' empty p shells aren't projected on, so their neighbours' counts and shares take in part of that weight."]}, "run_times": {"this_property": ["Our DFT code, r²SCAN single point with density of states (16 atoms, 4×4×4 k-mesh, 9×9×9 k-mesh for the density of states): 20 s on 16 vCPUs (AMD EPYC)."]}}